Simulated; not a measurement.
{"formula": "Sc4TeSe", "space_group": "P2_1/m", "property": "orbital make-up of the electronic states", "method": {"name": "r²SCAN, with Löwdin's projections of the states", "program": "our DFT code", "known_error": "In our tests on 61 crystals, our DFT code and VASP agreed within 0.05 eV on a centre and 1 point on a share nine times in ten, but another choice of orbitals often changes a share by 10 to 60% of itself, and typically moves a centre by 0.1 eV, or by 0.3 for an early metal's d and 0.7 for a metal's p."}, "notes": ["Our DFT code projects the states on free atoms' orbitals, made orthogonal by Löwdin's method, and our own script averages over energy, so counts and shares are approximate.", "A shell's centre is the mean energy of the middle 80% of its filled states, over all its element's atoms, and its marks are the means around their 10% and 90% points. Its count includes its share of the bonds, so a formally empty shell has one too.", "Energies are from the Fermi level, and states are counted down to −17 eV. A shell may have gaps between its marks, so its centre is a mean and needn't be a level. Weight in a distant band can pull a mark far out, and the centre too.", "Densities of states are of both spins, and are converged to about 5%, except beside narrow peaks and in dips. Those at the Fermi level are averaged over about 0.1 eV, so beside a steep edge they take in its tail.", "The rest of the states lies in shells that aren't named, such as most elements' outer s, or in no orbital, as between the atoms. Most metals' empty p shells aren't projected on, so their neighbours' counts and shares take in part of that weight.", "The d shell of Sc is wide enough to take in part of the neighbours' states, so its weight in the filled states and at the Fermi level can be too high.", "These states are calculated without spin–orbit coupling, which would split Se 4p and Te 5p.", "The remaining notes are on the crystal's structure and ground state.", "r²SCAN can give a metal moments that are too large, or that the real one lacks, and can choose the wrong order."], "caution": "The crystal's structure or ground state is in some doubt; see the notes after the results.", "values": {"filled_shells": {"Sc 3d": {"electrons_per_atom": 2.0, "centre_eV": -1.59, "lower_mark_eV": -6.0, "upper_mark_eV": -0.2}, "Te 5s": {"electrons_per_atom": 1.7, "centre_eV": -12.94, "lower_mark_eV": -13.2, "upper_mark_eV": -11.8}, "Te 5p": {"electrons_per_atom": 4.6, "centre_eV": -4.66, "lower_mark_eV": -6.1, "upper_mark_eV": -3.6}, "Se 4p": {"electrons_per_atom": 4.6, "centre_eV": -5.27, "lower_mark_eV": -6.2, "upper_mark_eV": -3.9}}, "states_at_the_fermi_level_per_eV_per_atom": 0.65, "mean_states_per_eV_per_atom_in_ranges_from_the_fermi_level": {"−1.5 to 0 eV": 0.83, "−0.3 to 0 eV": 0.75, "0 to 0.3 eV": 0.62, "0 to 1.5 eV": 0.88}, "shares_at_the_fermi_level_percent": {"Sc 3d": 84, "Te 5p": 1, "Se 4p": 1, "the rest": 13}, "states_at_the_fermi_level_per_eV_per_atom_of_its_element": {"Sc 3d": 0.82, "Te 5s": 0.006, "Te 5p": 0.048, "Se 4p": 0.041}}, "structure": {"cell": {"a": 6.313, "b": 5.828, "c": 7.597, "beta": 107.62}, "sites": [["Sc", "2e", 0.0926, 0.25, 0.3919], ["Sc", "2e", 0.127, 0.25, 0.9113], ["Sc", "4f", 0.4995, 0.4999, 0.7028], ["Te", "2e", 0.7204, 0.25, 0.0518], ["Se", "2e", 0.8034, 0.25, 0.582]], "relaxed_in": "r²SCAN", "starting_structure": "a calculated one from the Alexandria database"}, "ground_state": {"method": "r²SCAN", "program": "our DFT code", "energy_above_hull_meV_per_atom": 103, "magnetic_order": "ferromagnetic", "kind_of_order_is_decided_in_this_method": false}, "notes_on_the_results": {"notes": ["Within 1.5 eV of the Fermi level the density of states, per eV and atom and averaged over about 0.1 eV, is highest (1.16) at the upper end of that range. Within 1.5 eV of the Fermi level it is lowest (0.32) at the lower end of that range.", "The remaining notes are on the crystal's structure and ground state.", "The magnetic order is undecided, since the lowest states are too close to rank with confidence."]}, "run_times": {"this_property": ["Our DFT code, r²SCAN single point with density of states (12 atoms, 180 k-points, 1,089-point k-mesh for the density of states, spin-polarised): 1.8 min on 16 vCPUs (AMD EPYC)."]}}